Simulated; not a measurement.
{"formula": "YPdGe", "space_group": "Imm2", "property": "surface energy and work function", "of": {"face": "(0 3 1)", "terminations": ["Y3PdGe2, with Pd at 0.78 Å beneath it as cut", "Y3PdGe, with Pd at 0.11 Å beneath it as cut"]}, "method": {"name": "r²SCAN on a slab", "program": "dft", "known_error": "In our r²SCAN tests, work functions were 0.2 eV too low on average and up to 0.7 (37 faces of 16 crystals), and five elements' mean surface energies within 21% of measurement; compounds' are untested."}, "notes": ["The surface stress is rough: in our test on one face of a metal, it went from 0.8 to 1.9 N/m with the mesh and the thickness.", "The cut breaks 13.3 Y–Ge (3.00 to 3.20 Å), 13.3 Y–Pd (2.96 to 3.24 Å), 4.4 Pd–Ge (2.56 to 2.62 Å) and 4.4 Y–Y (3.55 to 3.57 Å) bonds per nm², for the two new faces together.", "The slab's two sides differ, so its energy and stress are their means, and any pair of numbers is in the order of the terminations.", "The slab is bare and stoichiometric. A learned potential (PET-OMat) chose its cut and starting positions, from which r²SCAN relaxed it, with its middle held. A reconstruction may have been missed, and no other thickness was tried."], "structure": {"cell": {"a": 4.379, "b": 21.073, "c": 7.587}, "sites": [["Y", "2a", 0, 0, 0], ["Y", "2b", 0, 0.5, 0.0838], ["Y", "4d", 0, 0.1665, 0.0839], ["Y", "4d", 0, 0.3327, 0.0083], ["Pd", "4d", 0, 0.0719, 0.3725], ["Pd", "4d", 0, 0.233, 0.7164], ["Pd", "4d", 0, 0.396, 0.3768], ["Ge", "4d", 0, 0.0944, 0.7044], ["Ge", "4d", 0, 0.2647, 0.3872], ["Ge", "4d", 0, 0.4356, 0.7038]], "relaxed_in": "r²SCAN", "starting_structure": "a calculated one from the Materials Project", "slab": {"atoms": 36, "thickness_A": 10.3, "surface_cell": {"a": 4.38, "b": 15.66, "gamma": 82.0}}}, "values": {"mean_surface_energy_J_per_m2": 1.18, "work_function_eV": [3.14, 3.23], "mean_tensile_surface_stress_averaged_over_directions_N_per_m": 1.0, "outer_atoms_move_out_from_slab_middle_A": [{"Ge": {"least": -0.15, "greatest": -0.04}, "Y": -0.06, "Pd": -0.39}, {"Y": -0.09, "Pd": -0.15, "Ge": -0.04}]}, "ground_state": {"method": "r²SCAN", "program": "dft", "energy_above_hull_meV_per_atom": 0, "magnetic_order": "none"}, "run_times": {"this_property": ["The learned potential PET-OMat, first guess at the structure, which DFT may not use (18 atoms): 9 s on 4 vCPUs (AMD EPYC).", "The learned potential PET-OMat, screening and relaxations of candidate slabs, 3 runs (at most 112 atoms): from 44 s (1 face) to 3.5 min (15 faces) on 16 vCPUs, summing to 5.0 min.", "r²SCAN relaxation in a fixed cell (36 atoms, 27 k-points, cell with vacuum, 5 steps): 75 s on 16 vCPUs (AMD EPYC).", "r²SCAN single point, 3 runs: from 92 s (18 atoms, 728 k-points) to 2.6 min (18 atoms, 676 k-points) on 16 vCPUs (AMD EPYC), summing to 6.2 min.", "r²SCAN relaxation in a fixed cell, 3 runs (cell with vacuum): from 35 s (18 atoms, 45 k-points, 5 steps) to 2.0 min (90 atoms, 10 k-points, 5 steps) on 16 vCPUs (AMD EPYC), summing to 3.4 min.", "r²SCAN single point, 5 runs: from 37 s (36 atoms, 56 k-points, cell with vacuum) to 3.7 min (90 atoms, 24 k-points, cell with vacuum) on 16 vCPUs (AMD EPYC), summing to 9.5 min.", "Together these used 6.8 vCPU-hours.", "These runs were for 4 cuts of its faces together."]}}